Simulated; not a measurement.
{"formula": "CaWON2", "space_group": "Pmc2_1", "property": "spin–orbit splittings at the band edges", "method": {"name": "r²SCAN with spin–orbit coupling", "program": "dft", "known_error": "In our tests on 11 semiconductors with no atom heavier than tellurium, r²SCAN's split-off energies were typically 5% under the measured ones (in Carrier and Wei, arXiv:cond-mat/0403409), while its gaps are usually too narrow, and its spin splittings have had only one test against measurement (Sakano et al., arXiv:1205.3005)."}, "notes": ["The bands, and so the gap, were made self-consistent with spin–orbit coupling, with no atom moved.", "Coordinates of k are in the reciprocal axes of the conventional cell.", "The remaining notes are on the crystal's structure and ground state.", "The gap in r²SCAN is typically 20 to 30% too narrow, by our tests."], "values": {"r²SCAN_gap_without_the_coupling_eV": 1.77, "r²SCAN_gap_with_the_coupling_eV": 1.72, "valence_top_at": "near k = (0.49, 0.5, 0.48)", "conduction_bottom_at": "near k = (0, 0.25, 0)", "valence_spin_splitting_meV": 4, "conduction_spin_splitting_meV": 53}, "structure": {"cell": {"a": 3.626, "b": 6.101, "c": 5.801}, "sites": [["Ca", "2a", 0, 0.1614, 0], ["W", "2b", 0.5, 0.3154, 0.4797], ["O", "2b", 0.5, 0.1027, 0.7203], ["N", "2a", 0, 0.2299, 0.4074], ["N", "2b", 0.5, 0.431, 0.1347]], "relaxed_in": "r²SCAN", "starting_structure": "a calculated one from the Open Quantum Materials Database"}, "ground_state": {"method": "r²SCAN", "program": "dft", "energy_above_hull_meV_per_atom": 0, "magnetic_order": "none"}, "notes_on_the_results": {"notes": ["Without the coupling, neither edge is a threefold level that lies clear of the other bands, so no split-off energy is given.", "Spins at the valence edge: the band's two branches lie 4.0 meV apart. The edge lies 0.033 Å⁻¹ from the zone-boundary point k = (0.5, 0.5, 0.5), where time reversal makes them meet, and 2.5 meV higher than the band there. At that point the level is fourfold, or nearly, so no one linear coefficient describes it. In the directions that were tried, a step of 0.004 Å⁻¹ parts the two levels nearest the gap as an α of up to 0.06 eV Å would, which doesn't count.", "Spins at the conduction edge: the band's two branches lie 53 meV apart, with their spins along [1 0 0]. The edge is a valley away from the k-points at which time reversal makes them meet, so it has no linear coefficient. Of such points the band comes nearest to the edge at the zone-boundary point k = (0, 0.5, 0), 34 meV higher, near which its branches part by 2αk, with α of 0.32 eV Å along [1 0 0], 0.20 along [0 1 0], and next to nothing at right angles to both."]}, "run_times": {"this_property": ["r²SCAN+SOC single point with band energies (10 atoms, 72 k-points, with a search for the band edges over many further k-points): 18 s on 16 vCPUs (AMD EPYC)."]}}